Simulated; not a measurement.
{"formula": "PdAl", "space_group": "R-3", "property": "Bader charges", "method": {"name": "r²SCAN, with Bader's analysis of the density", "program": "our DFT code", "known_error": "In our tests on over 100 crystals, our DFT code's and VASP's mean charges of an element differed by 0.01 e in the median, and by about 0.3 e at most, in perchlorates, where our DFT code's match a calculation with all the electrons."}, "notes": ["Sites are numbered by element in the order of the structure's list, and are given only where an element's atoms differ by 0.05 e or more.", "A Bader charge is not an oxidation state: in a salt it's usually smaller, and in an alloy it also counts how the atoms share the space.", "Our own script averages the atoms' charges, and gives any maximum of the density on a bond between two like atoms of a non-metal or metalloid to those atoms.", "Electrons between the atoms, as in an electride, count as an atom's unless the density has a maximum there.", "The remaining notes are on the crystal's structure and ground state.", "A real form can lie above another if it is made at high pressure or temperature. DFT can also misrank two forms, as r²SCAN puts rutile above anatase, and hcp Co above bcc."], "values": {"mean_charges_e": {"Pd": -1.83, "Al": 1.83}, "charges_of_unlike_sites_e": {"Pd1": -1.93, "Pd2": -1.85, "Pd3": -1.79, "Al1": 1.96, "Al2": 1.81, "Al3": 1.82}, "mean_basin_volumes_Å3": {"Pd": 22.0, "Al": 6.6}}, "structure": {"cell": {"a": 15.639, "c": 5.276}, "sites": [["Pd", "3a", 0, 0, 0], ["Pd", "18f", 0.0133, 0.43, 0.3314], ["Pd", "18f", 0.0679, 0.8897, 0.3349], ["Al", "3b", 0, 0, 0.5], ["Al", "18f", 0.014, 0.4296, 0.8317], ["Al", "18f", 0.0688, 0.8889, 0.8334]], "relaxed_in": "r²SCAN", "starting_structure": "a calculated one from the Materials Project"}, "ground_state": {"method": "r²SCAN", "program": "our DFT code", "energy_above_hull_meV_per_atom": 6, "magnetic_order": "none"}, "notes_on_the_results": {"notes": ["The remaining notes are on the crystal's structure and ground state.", "The crystal lies 6 meV per atom above another structure of this formula, one from the Materials Project in space group P2_13."]}, "run_times": {"this_property": ["Our DFT code, r²SCAN single point with Bader charges (26 atoms, 250 k-points): 27 s on 16 vCPUs (AMD EPYC)."]}}